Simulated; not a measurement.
{"formula": "InS", "space_group": "P6_3/mmc", "property": "lattice thermal conductivity", "of": {"temperature_K": 300}, "method": {"name": "the phonons' Boltzmann equation with three-phonon, four-phonon and isotope scattering, and wave-like tunnelling between branches, on forces from r²SCAN+rVV10", "program": "The DFT code, phono3py 4.13 and FourPhonon 1.3, with our own scripts for the force constants", "known_error": "In our test of r²SCAN+rVV10 near 300 K on 14 crystals of layers or chains, and none of molecules, it was typically a factor of 1.4 from the measured value, and mostly too high."}, "notes": ["The conductivity is a mean over directions, for the perfect lattice as it is at 0 K, whether or not that survives to this temperature.", "The force constants were fitted to the forces in 78 randomly displaced supercells, with Born charges found by perturbation theory with r²SCAN.", "Across weak bonds the value is the least sure: in three layered crystals, other random supercells moved it by 11 to 24%, and the ratio of the best direction to the worst by up to 37%.", "The strongest bonds set the cubic forces' share, which says little of a loosely held atom.", "The carriers' medians are weighted by the heat that each mode carries, and that of the free path needn't be the product of the other two. These medians follow whichever modes still carry the heat, so more scattering can raise them.", "The carriers' speed along a direction is only its part that way, and the figures that name no direction are of the mean.", "Branches are counted from the lowest at each wavevector.", "The phonons' mesh has 1,445 wavevectors, and a listed mode's share of the heat is that of all its equivalent wavevectors together. The modes nearest Γ also stand for the longer waves that the mesh misses, so their shares, and those of the lowest frequencies, depend on the mesh. The four-phonon rates are sampled at random, so the lifetime and share of a mode that is scattered mostly that way can be far off.", "The grains' walls are taken to scatter every phonon. The values by axis within one grain include tunnelling.", "Wavevectors q are in the reciprocal axes of the conventional cell.", "The remaining notes are on the crystal's structure and ground state.", "The gap in r²SCAN+rVV10 is typically 20 to 30% too narrow, by our tests."], "structure": {"cell": {"a": 3.869, "c": 16.309}, "sites": [["In", "4f", "1/3", "2/3", 0.1645], ["S", "4f", "1/3", "2/3", 0.5928]], "relaxed_in": "r²SCAN+rVV10", "starting_structure": "a guess, made by putting other elements into another crystal's structure, and relaxing or resizing it with learned potentials"}, "values": {"conductivity_W_per_m_K": 11, "conductivity_by_axis_W_per_m_K": {"a": 16, "b": 16, "c": 2.2}, "isotopically_pure_conductivity_W_per_m_K": 11, "conductivity_in_100_nm_grains_W_per_m_K": 5.7, "conductivity_by_axis_within_one_100_nm_grain_W_per_m_K": {"a": 8.1, "b": 8.1, "c": 1.0}, "frequency_below_which_heat_is_carried_in_100_nm_grains_cm-1": {"50%": 61, "90%": 99}, "percent_of_heat_by_the_lowest_three_branches_in_100_nm_grains": 30, "lattice_thermal_diffusivity_mm2_per_s": 7.7, "isochoric_heat_capacity_MJ_per_m3_K": 1.45, "heat_carriers": {"median_free_path_nm": 82, "median_speed_km_per_s": 1.8, "median_lifetime_ps": 40, "percent_of_heat_capacity_that_carries_half_the_heat": 2.6}, "heat_carriers_along_the_best_direction": {"median_speed_km_per_s": 1.5, "median_lifetime_ps": 39, "percent_of_heat_capacity_that_carries_half_the_heat": 1.9}, "heat_carriers_along_the_worst_direction": {"median_speed_km_per_s": 0.95, "median_lifetime_ps": 72, "percent_of_heat_capacity_that_carries_half_the_heat": 0.31}, "frequency_below_which_heat_is_carried_cm-1": {"50%": 48, "90%": 89}, "percent_of_heat_by_frequency_cm-1": {"0 to 20": 11, "20 to 40": 27, "40 to 60": 28, "60 to 80": 17, "80 to 100": 12, "100 to 120": 3, "over 120": 3}, "percent_of_heat_by_branch": {"1": 11, "2": 12, "3": 16, "4": 13, "5": 13, "6": 8, "7 to 24": 26}, "modes_that_carry_the_most_heat": [{"branch": 3, "at": "q = (1/17, 0, 0)", "equivalent_wavevectors": 6, "frequency_cm-1": 25, "speed_km_per_s": 4.1, "lifetime_ps": 180, "percent_of_heat": 4.5}, {"branch": 4, "at": "q = (1/17, 0, 1/5)", "equivalent_wavevectors": 12, "frequency_cm-1": 26, "speed_km_per_s": 3.9, "lifetime_ps": 120, "percent_of_heat": 4.5}, {"branch": 2, "at": "q = (1/17, 0, 0)", "equivalent_wavevectors": 6, "frequency_cm-1": 13, "speed_km_per_s": 2.2, "lifetime_ps": 310, "percent_of_heat": 2.2}, {"branch": 2, "at": "q = (1/17, 0, 1/5)", "equivalent_wavevectors": 12, "frequency_cm-1": 15, "speed_km_per_s": 2.1, "lifetime_ps": 180, "percent_of_heat": 2.0}, {"branch": 5, "at": "q = (1/17, 1/17, 1/5)", "equivalent_wavevectors": 12, "frequency_cm-1": 42, "speed_km_per_s": 3.5, "lifetime_ps": 78, "percent_of_heat": 1.8}, {"branch": 1, "at": "q = (1/17, 0, 1/5)", "equivalent_wavevectors": 12, "frequency_cm-1": 13, "speed_km_per_s": 1.9, "lifetime_ps": 140, "percent_of_heat": 1.3}, {"branch": 5, "at": "q = (2/17, 0, 1/5)", "equivalent_wavevectors": 12, "frequency_cm-1": 48, "speed_km_per_s": 3.4, "lifetime_ps": 57, "percent_of_heat": 1.3}, {"branch": 5, "at": "q = (1/17, 1/17, 0)", "equivalent_wavevectors": 6, "frequency_cm-1": 41, "speed_km_per_s": 3.5, "lifetime_ps": 94, "percent_of_heat": 1.2}], "heat_capacity_weighted_anharmonic_linewidth_percent_of_frequency": 0.67, "cubic_forces_at_classical_thermal_displacements_percent_of_harmonic": 19, "four_phonon_percent_of_heat_carrying_phonons_scattering": 16, "tunnelling_percent_of_conductivity": 0}, "ground_state": {"method": "r²SCAN+rVV10", "program": "dft", "energy_above_hull_meV_per_atom": 13, "magnetic_order": "none"}, "notes_on_the_results": {"notes": ["The conductivity would be 26% higher without four-phonon scattering, and 12% lower in the relaxation-time approximation.", "Our own correction for the longest sound waves, which phono3py's mesh samples poorly, gives 8% of the conductivity.", "By the fitted force constants, the lowest optical mode at Γ is 22 cm⁻¹, moving the atoms mostly perpendicular to c, with 79% of its kinetic energy on In and 21% on S; and the lowest mode of the waves that double the cell, at A, is 15 cm⁻¹, moving the atoms mostly perpendicular to c, with 79% of its kinetic energy on In and 21% on S. Under 40 cm⁻¹ the fit can be off by tens of cm⁻¹, and can hide a weak instability. A mode can be low because its atoms are heavy, so these shares needn't show which atom is held most loosely.", "A separate calculation of its harmonic spectrum, by frozen waves, found no imaginary mode at its own wavevectors.", "The remaining notes are on the crystal's structure and ground state.", "The crystal lies 13 meV per atom above another structure of this formula, a measured one (COD 1540925) in space group Pnnm."]}, "run_times": {"this_property": ["Drawing of randomly displaced supercells: 1 s on 4 vCPUs (AMD EPYC).", "r²SCAN+rVV10 single point, 66 runs: from 6 s (32 atoms, 10 k-points) to 22 s (40 atoms, 24 k-points) on 16 vCPUs (AMD EPYC), summing to 9.4 min.", "r²SCAN+rVV10 single point, 16 runs (24 atoms): from 8 s (9 k-points) to 19 s (10 k-points) on 4 vCPUs (AMD EPYC), summing to 3.6 min.", "r²SCAN DFPT permittivity and Born charges with their ground state (8 atoms, 128 k-points, 784-point k-mesh for the density and further k-points of its own for the field's response): 34 s on 16 vCPUs (AMD EPYC).", "phono3py and FourPhonon, phonon Boltzmann transport with three-phonon scattering and randomly sampled four-phonon processes, after a fit of force constants to given forces (8 atoms, 1,445 three-phonon q-points): 3.0 min on 16 vCPUs (AMD EPYC).", "Together these used 3.7 vCPU-hours."]}}